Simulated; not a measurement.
{"material": "VB on diamond(110)", "family": "contacts to diamond", "design": {"semiconductor": "diamond", "face": "(110)", "contact": "VB", "termination": null}, "name": "VB on diamond(110)", "semiconductor": "diamond", "semiconductor_face": "(110)", "contact": "VB", "contact_structure": "relaxed from COD 2107291", "contact_space_group": "Cmcm", "spin": "none, so any magnetic order is left out", "terminating_element": null, "segregated_element": null, "method": "Periodic cells of alternating semiconductor and contact, each with two interfaces and its own orientation of the contact, which takes the strain. The learned potential PET-MAD chose each cell's endings and arrangement. Our DFT code then relaxed all but the semiconductor's middle in r²SCAN (PAW, 480 eV). A barrier joins r²SCAN's Fermi level to the bulk's HSE06 band edges through the electrostatic potential in that middle, with spin–orbit coupling in the valence edge. It and the interface energy are means of the cell's two interfaces. The interface energy is against the bulk semiconductor and the strained contact, whose strain energy is the learned potential's, at the chemical potentials given, which are in the middle of any range that is left free, and against the pure element for any added atoms. That with no reservoir has each cell at the potentials that favour it least, of those that the two crystals allow. A relaxation has settled once its forces are under 0.12 eV/Å and the next step promises under 0.03 eV, or once they are under 0.35 eV/Å and two steps have gained under 0.03 eV.", "check_against_measurements": {"summary": "This method failed its comparison with measurements on such contacts. Against published hole barriers of 38 contacts on bare or terminated diamond, it was 0.62 eV off (root mean square), and 0.31 eV too high on average. The difference between two contacts or terminations was 0.66 eV off, which ties with the 0.67 eV of predicting none. Compounds and interface energies are unchecked. That comparison came before terminated faces were made to keep their order, and a rerun of most of those cases was no better. The calculated gap is 5.30 eV, against a measured 5.47 (as quoted by Baumann and Nemanich, Journal of Applied Physics 83, 2072, 1998). So these values are this method's, and aren't known to be a real contact's.", "properties": {}}, "notes": ["every interface is clean and at 0 K; the search lets the outer 3 to 4 Å of each crystal mix, which for a reactive metal can take up most or all of the contact, as that may be only 11 Å thick", "the search is short and can miss the lowest arrangement, and the barriers have no image lowering or band bending", "the k-mesh is shifted to leave out the zone's centre, so states at a band's very edge aren't sampled; a negative barrier means that the Fermi level lies in the band, and its size is rough", "VASP supplied the band edges' small steps from the k-mesh to the true extrema, and the spin–orbit shift"], "caution": "Some of these results are doubtful; see the notes after them.", "electron_barrier_eV": 4.31, "hole_barrier_eV": 0.98, "hse06_band_gap_eV": 5.3, "interface_energy_J_per_m2": 4.37, "interface_energy_with_no_reservoir_J_per_m2": 4.67, "values_are": "means over the cells", "cells_without_a_result": 0, "barrier_standard_error_eV": 0.1, "barrier_standard_error_is": "from the difference between a cell's two interfaces", "chemical_potentials_against_the_elements_eV": {"C": 0.0, "V": -0.92, "B": -0.92}, "cells": [{"contact_face": "(010)", "contact_strains_percent": [3.7, -3.6], "area_angstrom2": 44.8, "formula": "C140B40V40", "electron_barrier_eV": 4.38, "hole_barrier_eV": 0.92, "interface_energy_J_per_m2": 4.32, "k_mesh": [6, 4, 1], "largest_force_eV_per_angstrom": 0.34, "relaxation_settled": true, "thickest_mixed_layer_angstrom": 0.0, "contact_atoms": 80, "contact_atoms_over_3.6_angstrom_from_the_semiconductors": 54, "structure_from_the_learned_potential": {"lattice_angstrom": [[2.518, 3.561, 0.0], [-7.553, 7.121, 0.0], [-2.013, 0.713, 34.352]], "species": ["V", "V", "V", "V", "V", "B", "B", "B", "B", "B", "B", "B", "B", "B", "B", "V", "V", "V", "V", "V", "C", "C", "C", "C", "C", "C", "C", "C", "C", "C", "C", "C", "C", "C", "C", "C", "C", "C", "C", "C", "C", "C", "C", "C", "C", "C", "C", "C", "C", "C", "C", "C", "C", "C", "C", "C", "C", "C", "C", "C", "C", "C", "C", "C", "C", "C", "C", "C", "C", "C", "C", "C", "C", "C", "C", "C", "C", "C", "C", "C", "C", "C", "C", "C", "C", "C", "C", "C", "C", "C", "C", "C", "C", "C", "C", "C", "C", "C", "C", "C", "C", "C", "C", "C", "C", "C", "C", "C", "C", "C", "C", "C", "C", "C", "C", "C", "C", "C", "C", "C", "C", "C", "C", "C", "C", "C", "C", "C", "C", "C", "C", "C", "C", "C", "C", "C", "C", "C", "C", "C", "C", "C", "C", "C", "C", "C", "C", "C", "C", "C", "C", "C", "C", "C", "C", "C", "C", "C", "C", "C", "V", "V", "V", "V", "V", "B", "B", "B", "B", "B", "B", "B", "B", "B", "B", "V", "V", "V", "V", "V", "V", "V", "V", "V", "V", "B", "B", "B", "B", "B", "B", "B", "B", "B", "B", "V", "V", "V", "V", "V", "V", "V", "V", "V", "V", "B", "B", "B", "B", "B", "B", "B", "B", "B", "B", "V", "V", "V", "V", "V"], "cartesian_positions_angstrom": [[0.63, 4.003, -13.604], [-2.898, 6.14, -13.593], [-3.396, 8.988, -13.592], [-6.42, 8.272, -13.587], [-2.391, 3.295, -13.589], [-5.15, 10.058, -12.915], [-1.144, 5.069, -12.917], [-0.629, 2.222, -12.906], [-4.66, 7.199, -12.894], [-4.152, 4.366, -12.896], [-4.903, 8.617, -12.007], [-1.387, 6.511, -12.008], [-4.404, 5.782, -11.987], [-0.877, 3.635, -11.981], [-0.379, 0.81, -11.98], [0.956, 2.606, -11.196], [0.305, 5.404, -11.198], [-3.141, 7.564, -11.135], [-6.206, 6.81, -11.103], [-2.603, 4.757, -11.104], [-3.751, 8.914, -9.436], [-2.547, 6.208, -9.437], [-5.035, 9.736, -9.432], [-1.256, 5.392, -9.432], [-2.522, 2.694, -9.39], [-6.286, 8.875, -9.385], [-3.782, 5.355, -9.387], [-5.035, 6.203, -9.385], [0.019, 2.598, -9.365], [-1.277, 1.846, -9.369], [-5.037, 10.673, -8.199], [-1.251, 4.457, -8.198], [1.257, 4.436, -8.194], [0.008, 3.575, -8.192], [-3.771, 7.995, -8.177], [-2.517, 3.595, -8.178], [-2.518, 7.126, -8.18], [-6.285, 7.971, -8.175], [-3.78, 4.446, -8.164], [-5.026, 7.117, -8.169], [-5.043, 9.782, -6.927], [-1.257, 1.781, -6.924], [-1.248, 5.342, -6.919], [-3.777, 8.903, -6.919], [-2.513, 2.678, -6.913], [0.001, 2.67, -6.923], [-6.301, 8.892, -6.915], [-2.515, 6.225, -6.914], [-5.037, 6.234, -6.901], [-3.782, 5.342, -6.903], [1.258, 4.458, -5.662], [-2.524, 3.561, -5.651], [-3.778, 8.014, -5.656], [-1.26, 4.441, -5.66], [-5.05, 10.673, -5.663], [0.005, 3.556, -5.661], [-6.304, 8.001, -5.659], [-2.519, 7.126, -5.66], [-5.035, 7.122, -5.649], [-3.779, 4.455, -5.648], [-2.518, 2.665, -4.398], [-1.259, 1.782, -4.402], [-3.772, 8.904, -4.4], [-2.512, 6.232, -4.406], [1.259, 1.779, -4.405], [-1.258, 5.338, -4.408], [0.001, 2.668, -4.399], [-5.034, 9.786, -4.404], [-3.771, 5.346, -4.395], [-5.032, 6.23, -4.398], [-5.036, 7.121, -3.147], [-3.777, 8.011, -3.147], [-2.518, 3.561, -3.147], [-1.259, 4.451, -3.147], [-2.518, 7.121, -3.147], [-3.777, 4.451, -3.147], [-5.036, 10.682, -3.147], [-6.294, 8.011, -3.147], [0.0, 3.561, -3.147], [1.259, 4.451, -3.147], [-3.777, 8.902, -1.888], [-5.036, 6.231, -1.888], [-1.259, 5.341, -1.888], [-2.518, 2.67, -1.888], [-3.777, 5.341, -1.888], [-2.518, 6.231, -1.888], [1.259, 1.78, -1.888], [-5.036, 9.792, -1.888], [-1.259, 1.78, -1.888], [0.0, 2.67, -1.888], [-5.036, 7.121, -0.629], [-3.777, 8.011, -0.629], [-2.518, 3.561, -0.629], [-1.259, 4.451, -0.629], [-2.518, 7.121, -0.629], [-3.777, 4.451, -0.629], [-7.553, 7.121, -0.629], [-6.294, 8.011, -0.629], [0.0, 3.561, -0.629], [1.259, 4.451, -0.629], [-3.777, 8.902, 0.629], [-5.036, 6.231, 0.629], [-1.259, 5.341, 0.629], [-2.518, 2.67, 0.629], [-3.777, 5.341, 0.629], [-2.518, 6.231, 0.629], [1.259, 1.78, 0.629], [-5.036, 9.792, 0.629], [-1.259, 1.78, 0.629], [0.0, 2.67, 0.629], [-5.036, 7.121, 1.888], [-3.777, 8.011, 1.888], [-2.518, 3.561, 1.888], [-1.259, 4.451, 1.888], [-2.518, 7.121, 1.888], [-3.777, 4.451, 1.888], [-5.036, 10.682, 1.888], [-6.294, 8.011, 1.888], [0.0, 3.561, 1.888], [1.259, 4.451, 1.888], [-3.777, 8.902, 3.147], [-5.036, 6.231, 3.147], [-1.259, 5.341, 3.147], [-2.518, 2.67, 3.147], [-3.777, 5.341, 3.147], [-2.518, 6.231, 3.147], [-6.294, 8.902, 3.147], [-5.036, 9.792, 3.147], [-1.259, 1.78, 3.147], [0.0, 2.67, 3.147], [1.258, 4.456, 4.399], [2.513, 3.564, 4.394], [-2.516, 7.117, 4.407], [-3.775, 8.014, 4.408], [-2.526, 3.556, 4.409], [-5.035, 7.126, 4.413], [-3.78, 4.455, 4.408], [-6.295, 8.013, 4.407], [0.004, 3.558, 4.409], [-1.262, 4.44, 4.414], [-1.253, 1.785, 5.665], [-3.771, 8.942, 5.666], [-2.515, 2.636, 5.665], [-5.04, 9.789, 5.654], [0.005, 2.664, 5.675], [1.255, 1.788, 5.675], [-3.76, 5.347, 5.686], [-2.513, 6.216, 5.684], [-5.014, 6.237, 5.687], [-1.257, 5.326, 5.691], [-3.754, 4.372, 6.857], [-2.534, 7.189, 6.856], [-2.511, 3.531, 6.88], [-3.776, 8.034, 6.876], [-0.006, 0.012, 6.878], [1.265, 4.427, 6.879], [-1.261, 4.392, 6.925], [-5.031, 7.176, 6.92], [0.03, 3.583, 6.93], [-6.326, 7.982, 6.928], [-6.382, 6.535, 8.596], [0.088, 5.033, 8.597], [0.631, 2.222, 8.623], [-2.818, 4.386, 8.692], [-3.47, 7.186, 8.69], [-1.636, 6.153, 9.471], [-4.654, 5.415, 9.47], [1.889, 4.003, 9.478], [-5.164, 8.292, 9.498], [-1.127, 3.276, 9.5], [-5.409, 9.708, 10.385], [-0.882, 1.859, 10.386], [-1.887, 7.565, 10.397], [-4.92, 6.851, 10.406], [-1.371, 4.718, 10.408], [-3.649, 8.636, 11.08], [-2.642, 2.933, 11.081], [-6.673, 7.92, 11.083], [0.381, 3.647, 11.083], [-3.146, 5.785, 11.095], [-4.909, 6.854, 12.744], [-5.414, 9.702, 12.743], [-0.879, 1.867, 12.743], [-1.384, 4.715, 12.744], [-1.887, 7.565, 12.745], [-6.671, 7.92, 13.416], [0.378, 3.647, 13.416], [-2.643, 2.935, 13.414], [-3.146, 5.784, 13.416], [-3.65, 8.632, 13.414], [-6.42, 6.496, 14.421], [0.63, 2.224, 14.422], [0.127, 5.072, 14.421], [-2.895, 4.36, 14.422], [-3.399, 7.209, 14.422], [1.889, 4.004, 15.095], [-1.132, 3.292, 15.095], [-1.636, 6.141, 15.095], [-4.657, 5.429, 15.095], [-5.161, 8.278, 15.095], [-6.42, 6.497, 16.747], [0.63, 2.224, 16.747], [0.127, 5.072, 16.747], [-2.895, 4.361, 16.747], [-3.398, 7.21, 16.746], [1.889, 4.004, 17.42], [-1.132, 3.291, 17.42], [-1.636, 6.14, 17.419], [-4.658, 5.428, 17.42], [-5.161, 8.276, 17.419], [-5.413, 9.701, 18.426], [-0.881, 1.868, 18.428], [-1.384, 4.716, 18.425], [-1.888, 7.565, 18.427], [-4.909, 6.853, 18.425], [0.378, 3.648, 19.098], [-2.643, 2.937, 19.097], [-3.147, 5.786, 19.097], [-3.652, 8.634, 19.099], [-6.67, 7.921, 19.099]]}, "structure_relaxed_in_r2scan": {"lattice_angstrom": [[2.518, 3.561, 0.0], [-7.553, 7.121, 0.0], [-2.013, 0.712, 34.303]], "species": ["V", "V", "V", "V", "V", "B", "B", "B", "B", "B", "B", "B", "B", "B", "B", "V", "V", "V", "V", "V", "C", "C", "C", "C", "C", "C", "C", "C", "C", "C", "C", "C", "C", "C", "C", "C", "C", "C", "C", "C", "C", "C", "C", "C", "C", "C", "C", "C", "C", "C", "C", "C", "C", "C", "C", "C", "C", "C", "C", "C", "C", "C", "C", "C", "C", "C", "C", "C", "C", "C", "C", "C", "C", "C", "C", "C", "C", "C", "C", "C", "C", "C", "C", "C", "C", "C", "C", "C", "C", "C", "C", "C", "C", "C", "C", "C", "C", "C", "C", "C", "C", "C", "C", "C", "C", "C", "C", "C", "C", "C", "C", "C", "C", "C", "C", "C", "C", "C", "C", "C", "C", "C", "C", "C", "C", "C", "C", "C", "C", "C", "C", "C", "C", "C", "C", "C", "C", "C", "C", "C", "C", "C", "C", "C", "C", "C", "C", "C", "C", "C", "C", "C", "C", "C", "C", "C", "C", "C", "C", "C", "V", "V", "V", "V", "V", "B", "B", "B", "B", "B", "B", "B", "B", "B", "B", "V", "V", "V", "V", "V", "V", "V", "V", "V", "V", "B", "B", "B", "B", "B", "B", "B", "B", "B", "B", "V", "V", "V", "V", "V", "V", "V", "V", "V", "V", "B", "B", "B", "B", "B", "B", "B", "B", "B", "B", "V", "V", "V", "V", "V"], "cartesian_positions_angstrom": [[0.629, 4.009, -13.604], [-2.904, 6.15, -13.58], [-3.389, 8.991, -13.58], [-6.416, 8.281, -13.577], [-2.397, 3.298, -13.577], [-5.145, 10.066, -12.914], [-1.149, 5.074, -12.914], [-0.629, 2.229, -12.889], [-4.656, 7.207, -12.879], [-4.156, 4.373, -12.879], [-4.898, 8.623, -11.986], [-1.396, 6.517, -11.987], [-4.405, 5.79, -11.949], [-0.869, 3.652, -11.967], [-0.389, 0.807, -11.967], [0.942, 2.592, -11.222], [0.317, 5.428, -11.222], [-3.147, 7.57, -11.136], [-6.234, 6.82, -11.085], [-2.579, 4.759, -11.086], [-3.74, 8.933, -9.453], [-2.553, 6.205, -9.455], [-5.035, 9.739, -9.436], [-1.26, 5.398, -9.435], [-2.522, 2.702, -9.394], [-6.292, 8.877, -9.393], [-3.792, 5.351, -9.382], [-5.023, 6.231, -9.377], [0.011, 2.599, -9.368], [-1.273, 1.856, -9.368], [-5.041, 10.678, -8.209], [-1.256, 4.459, -8.208], [1.252, 4.443, -8.201], [0.006, 3.575, -8.201], [-3.764, 8.009, -8.186], [-2.521, 3.595, -8.184], [-2.524, 7.128, -8.188], [-6.294, 7.983, -8.183], [-3.785, 4.44, -8.178], [-5.026, 7.142, -8.172], [-5.042, 9.788, -6.932], [-1.258, 1.783, -6.924], [-1.256, 5.344, -6.927], [-3.775, 8.913, -6.928], [-2.517, 2.672, -6.927], [-0.0, 2.672, -6.926], [-6.298, 8.898, -6.919], [-2.519, 6.224, -6.932], [-5.026, 6.234, -6.916], [-3.779, 5.336, -6.913], [1.257, 4.451, -5.667], [-2.516, 3.554, -5.664], [-3.777, 8.01, -5.67], [-1.26, 4.447, -5.666], [-5.042, 10.68, -5.667], [-0.0, 3.56, -5.664], [-6.299, 8.006, -5.663], [-2.518, 7.119, -5.668], [-5.037, 7.121, -5.662], [-3.774, 4.444, -5.664], [-2.512, 2.669, -4.403], [-1.257, 1.778, -4.407], [-3.777, 8.9, -4.409], [-2.515, 6.229, -4.407], [1.257, 1.779, -4.406], [-1.254, 5.341, -4.408], [-0.0, 2.669, -4.405], [-5.038, 9.79, -4.407], [-3.773, 5.337, -4.407], [-5.034, 6.229, -4.404], [-5.036, 7.121, -3.147], [-3.777, 8.011, -3.147], [-2.518, 3.561, -3.147], [-1.259, 4.451, -3.147], [-2.518, 7.121, -3.147], [-3.777, 4.451, -3.147], [-5.036, 10.682, -3.147], [-6.294, 8.011, -3.147], [0.0, 3.561, -3.147], [1.259, 4.451, -3.147], [-3.777, 8.902, -1.888], [-5.036, 6.231, -1.888], [-1.259, 5.341, -1.888], [-2.518, 2.67, -1.888], [-3.777, 5.341, -1.888], [-2.518, 6.231, -1.888], [1.259, 1.78, -1.888], [-5.036, 9.792, -1.888], [-1.259, 1.78, -1.888], [0.0, 2.67, -1.888], [-5.036, 7.121, -0.629], [-3.777, 8.011, -0.629], [-2.518, 3.561, -0.629], [-1.259, 4.451, -0.629], [-2.518, 7.121, -0.629], [-3.777, 4.451, -0.629], [-7.553, 7.121, -0.629], [-6.294, 8.011, -0.629], [0.0, 3.561, -0.629], [1.259, 4.451, -0.629], [-3.777, 8.902, 0.629], [-5.036, 6.231, 0.629], [-1.259, 5.341, 0.629], [-2.518, 2.67, 0.629], [-3.777, 5.341, 0.629], [-2.518, 6.231, 0.629], [1.259, 1.78, 0.629], [-5.036, 9.792, 0.629], [-1.259, 1.78, 0.629], [0.0, 2.67, 0.629], [-5.036, 7.121, 1.888], [-3.777, 8.011, 1.888], [-2.518, 3.561, 1.888], [-1.259, 4.451, 1.888], [-2.518, 7.121, 1.888], [-3.777, 4.451, 1.888], [-5.036, 10.682, 1.888], [-6.294, 8.011, 1.888], [0.0, 3.561, 1.888], [1.259, 4.451, 1.888], [-3.777, 8.902, 3.147], [-5.036, 6.231, 3.147], [-1.259, 5.341, 3.147], [-2.518, 2.67, 3.147], [-3.777, 5.341, 3.147], [-2.518, 6.231, 3.147], [-6.294, 8.902, 3.147], [-5.036, 9.792, 3.147], [-1.259, 1.78, 3.147], [0.0, 2.67, 3.147], [1.266, 4.452, 4.396], [2.515, 3.557, 4.397], [-2.517, 7.124, 4.405], [-3.772, 8.019, 4.409], [-2.521, 3.558, 4.404], [-5.026, 7.128, 4.409], [-3.776, 4.453, 4.411], [-6.294, 8.003, 4.41], [0.002, 3.568, 4.411], [-1.264, 4.446, 4.412], [-1.247, 1.797, 5.655], [-3.769, 8.94, 5.667], [-2.514, 2.64, 5.666], [-5.036, 9.783, 5.661], [0.016, 2.664, 5.669], [1.261, 1.787, 5.667], [-3.768, 5.361, 5.681], [-2.517, 6.223, 5.681], [-5.026, 6.249, 5.693], [-1.259, 5.334, 5.69], [-3.762, 4.384, 6.849], [-2.525, 7.194, 6.85], [-2.516, 3.536, 6.875], [-3.773, 8.043, 6.874], [-0.012, 0.011, 6.864], [1.272, 4.449, 6.861], [-1.26, 4.399, 6.918], [-5.032, 7.184, 6.921], [0.035, 3.592, 6.934], [-6.327, 7.986, 6.935], [-6.353, 6.54, 8.567], [0.062, 5.04, 8.566], [0.631, 2.23, 8.616], [-2.833, 4.374, 8.702], [-3.456, 7.21, 8.704], [-1.646, 6.149, 9.448], [-4.643, 5.434, 9.448], [1.89, 4.01, 9.43], [-5.17, 8.299, 9.467], [-1.12, 3.283, 9.467], [-5.413, 9.714, 10.36], [-0.878, 1.866, 10.359], [-1.886, 7.572, 10.37], [-4.923, 6.855, 10.395], [-1.367, 4.727, 10.394], [-3.653, 8.641, 11.058], [-2.637, 2.941, 11.058], [-6.68, 7.93, 11.061], [0.388, 3.651, 11.06], [-3.144, 5.792, 11.085], [-4.908, 6.86, 12.726], [-5.413, 9.708, 12.719], [-0.878, 1.872, 12.719], [-1.383, 4.721, 12.725], [-1.887, 7.571, 12.724], [-6.67, 7.926, 13.389], [0.379, 3.654, 13.388], [-2.642, 2.942, 13.388], [-3.145, 5.791, 13.397], [-3.648, 8.638, 13.388], [-6.419, 6.502, 14.395], [0.631, 2.23, 14.395], [0.129, 5.078, 14.394], [-2.894, 4.365, 14.397], [-3.396, 7.216, 14.398], [1.89, 4.01, 15.066], [-1.13, 3.298, 15.066], [-1.635, 6.147, 15.07], [-4.656, 5.435, 15.07], [-5.16, 8.282, 15.066], [-6.419, 6.503, 16.717], [0.631, 2.23, 16.717], [0.127, 5.078, 16.713], [-2.894, 4.366, 16.714], [-3.398, 7.214, 16.717], [1.89, 4.01, 17.388], [-1.132, 3.296, 17.385], [-1.634, 6.147, 17.386], [-4.657, 5.434, 17.389], [-5.16, 8.283, 17.388], [-5.412, 9.707, 18.394], [-0.88, 1.874, 18.395], [-1.383, 4.722, 18.387], [-1.886, 7.57, 18.395], [-4.908, 6.858, 18.395], [0.379, 3.652, 19.057], [-2.642, 2.941, 19.06], [-3.146, 5.791, 19.058], [-3.651, 8.641, 19.065], [-6.669, 7.926, 19.065]]}}, {"contact_face": "(010)", "contact_strains_percent": [1.8, -1.7], "area_angstrom2": 53.8, "formula": "C144B48V48", "electron_barrier_eV": 4.26, "hole_barrier_eV": 1.03, "interface_energy_J_per_m2": 4.72, "k_mesh": [4, 4, 1], "largest_force_eV_per_angstrom": 0.314, "relaxation_settled": true, "thickest_mixed_layer_angstrom": 0.0, "contact_atoms": 96, "contact_atoms_over_3.6_angstrom_from_the_semiconductors": 66, "structure_from_the_learned_potential": {"lattice_angstrom": [[5.035, 3.561, 0.0], [-5.035, 7.121, 0.0], [3.355, -2.083, 31.896]], "species": ["V", "V", "V", "V", "V", "V", "B", "B", "B", "B", "B", "B", "B", "B", "B", "B", "B", "B", "V", "V", "V", "V", "V", "V", "C", "C", "C", "C", "C", "C", "C", "C", "C", "C", "C", "C", "C", "C", "C", "C", "C", "C", "C", "C", "C", "C", "C", "C", "C", "C", "C", "C", "C", "C", "C", "C", "C", "C", "C", "C", "C", "C", "C", "C", "C", "C", "C", "C", "C", "C", "C", "C", "C", "C", "C", "C", "C", "C", "C", "C", "C", "C", "C", "C", "C", "C", "C", "C", "C", "C", "C", "C", "C", "C", "C", "C", "C", "C", "C", "C", "C", "C", "C", "C", "C", "C", "C", "C", "C", "C", "C", "C", "C", "C", "C", "C", "C", "C", "C", "C", "C", "C", "C", "C", "C", "C", "C", "C", "C", "C", "C", "C", "C", "C", "C", "C", "C", "C", "C", "C", "C", "C", "C", "C", "C", "C", "C", "C", "C", "C", "C", "C", "C", "C", "C", "C", "C", "C", "C", "C", "C", "C", "C", "C", "C", "C", "C", "C", "V", "V", "V", "V", "V", "V", "B", "B", "B", "B", "B", "B", "B", "B", "B", "B", "B", "B", "V", "V", "V", "V", "V", "V", "V", "V", "V", "V", "V", "V", "B", "B", "B", "B", "B", "B", "B", "B", "B", "B", "B", "B", "V", "V", "V", "V", "V", "V", "V", "V", "V", "V", "V", "V", "B", "B", "B", "B", "B", "B", "B", "B", "B", "B", "B", "B", "V", "V", "V", "V", "V", "V"], "cartesian_positions_angstrom": [[3.148, 4.892, -11.133], [0.611, 3.12, -11.132], [-2.738, 7.856, -11.099], [1.462, 7.278, -11.098], [-0.211, 9.647, -11.099], [-1.066, 5.487, -11.098], [-0.638, 7.567, -10.453], [2.726, 2.829, -10.449], [1.034, 5.184, -10.448], [0.199, 1.032, -10.424], [-1.474, 3.42, -10.423], [-3.155, 5.786, -10.35], [-1.499, 8.753, -9.541], [0.225, 6.383, -9.54], [-0.637, 2.226, -9.537], [1.881, 4.006, -9.538], [-3.987, 7.002, -9.459], [-2.322, 4.572, -9.457], [1.418, 2.027, -8.74], [2.342, 5.985, -8.739], [0.487, 8.462, -8.647], [-1.764, 6.675, -8.65], [-0.187, 4.319, -8.64], [3.95, 3.693, -8.639], [0.011, 2.65, -6.973], [3.745, 5.358, -6.976], [2.556, 2.58, -6.928], [1.212, 5.42, -6.926], [-0.018, 9.73, -6.887], [-1.25, 5.398, -6.893], [-3.774, 5.383, -6.838], [-0.043, 6.226, -6.839], [-1.223, 8.898, -6.834], [-2.524, 6.186, -6.84], [1.263, 1.798, -6.829], [2.497, 6.21, -6.83], [2.519, 3.569, -5.711], [1.253, 4.432, -5.706], [0.008, 3.564, -5.697], [3.764, 4.444, -5.699], [-1.249, 4.428, -5.677], [-0.011, 0.026, -5.676], [-2.52, 3.58, -5.663], [-3.779, 7.994, -5.658], [1.251, 8.008, -5.642], [-0.003, 7.145, -5.643], [-1.261, 7.979, -5.639], [-2.52, 7.125, -5.649], [0.005, 2.672, -4.418], [-1.256, 1.778, -4.417], [1.26, 5.334, -4.416], [2.512, 2.68, -4.41], [-1.261, 5.334, -4.403], [-0.001, 6.225, -4.397], [1.258, 1.778, -4.4], [-0.004, 9.797, -4.407], [2.52, 6.232, -4.399], [-1.266, 8.908, -4.401], [-2.522, 6.233, -4.393], [-3.78, 5.34, -4.388], [-2.518, 7.121, -3.147], [1.259, 8.011, -3.147], [2.518, 3.561, -3.147], [-3.777, 8.011, -3.147], [0.0, 3.561, -3.147], [3.777, 4.451, -3.147], [0.0, 7.121, -3.147], [-1.259, 4.451, -3.147], [0.0, 0.0, -3.147], [-1.259, 8.011, -3.147], [-2.518, 3.561, -3.147], [1.259, 4.451, -3.147], [-1.259, 8.902, -1.888], [-2.518, 6.231, -1.888], [3.777, 5.341, -1.888], [2.518, 2.67, -1.888], [1.259, 5.341, -1.888], [0.0, 2.67, -1.888], [-3.777, 5.341, -1.888], [0.0, 6.231, -1.888], [1.259, 1.78, -1.888], [0.0, 9.792, -1.888], [-1.259, 5.341, -1.888], [2.518, 6.231, -1.888], [0.0, 0.0, -0.629], [-1.259, 8.011, -0.629], [0.0, 3.561, -0.629], [3.777, 4.451, -0.629], [-2.518, 3.561, -0.629], [1.259, 4.451, -0.629], [-2.518, 7.121, -0.629], [1.259, 8.011, -0.629], [2.518, 3.561, -0.629], [1.259, 0.89, -0.629], [0.0, 7.121, -0.629], [-1.259, 4.451, -0.629], [1.259, 1.78, 0.629], [0.0, 9.792, 0.629], [1.259, 5.341, 0.629], [0.0, 2.67, 0.629], [-1.259, 5.341, 0.629], [2.518, 6.231, 0.629], [-1.259, 8.902, 0.629], [-2.518, 6.231, 0.629], [-1.259, 1.78, 0.629], [2.518, 2.67, 0.629], [-3.777, 5.341, 0.629], [0.0, 6.231, 0.629], [2.518, 3.561, 1.888], [1.259, 0.89, 1.888], [-2.518, 3.561, 1.888], [1.259, 4.451, 1.888], [0.0, 7.121, 1.888], [-1.259, 4.451, 1.888], [0.0, 0.0, 1.888], [-1.259, 8.011, 1.888], [0.0, 3.561, 1.888], [3.777, 4.451, 1.888], [-2.518, 7.121, 1.888], [1.259, 8.011, 1.888], [-1.259, 1.78, 3.147], [2.518, 2.67, 3.147], [-1.259, 5.341, 3.147], [2.518, 6.231, 3.147], [-3.777, 5.341, 3.147], [0.0, 6.231, 3.147], [1.259, 1.78, 3.147], [0.0, 9.792, 3.147], [1.259, 5.341, 3.147], [0.0, 2.67, 3.147], [-1.259, 8.902, 3.147], [-2.518, 6.231, 3.147], [-2.523, 3.562, 4.398], [-1.262, 4.453, 4.394], [-0.003, 7.12, 4.396], [-2.519, 7.113, 4.401], [1.248, 8.016, 4.408], [1.256, 4.451, 4.398], [3.78, 4.453, 4.392], [0.002, 3.554, 4.408], [-3.772, 8.008, 4.418], [-1.26, 8.007, 4.411], [-0.003, 0.002, 4.414], [2.516, 3.564, 4.409], [0.005, 6.201, 5.635], [-1.257, 5.355, 5.644], [1.254, 5.37, 5.638], [2.507, 6.224, 5.644], [-2.53, 6.206, 5.661], [-1.266, 1.796, 5.656], [-3.795, 5.36, 5.681], [0.002, 2.646, 5.683], [-0.011, 9.785, 5.685], [1.264, 1.788, 5.697], [-1.253, 8.91, 5.704], [2.517, 2.659, 5.702], [3.756, 4.429, 6.824], [-2.506, 7.135, 6.827], [0.034, 7.116, 6.83], [-1.273, 4.411, 6.835], [-2.518, 3.602, 6.833], [1.213, 4.446, 6.831], [1.24, 7.943, 6.888], [0.002, 3.623, 6.891], [2.471, 3.644, 6.925], [-1.219, 7.923, 6.924], [5.007, 3.579, 6.962], [-3.76, 7.983, 6.969], [0.176, 9.033, 8.633], [1.069, 2.528, 8.635], [1.743, 6.667, 8.641], [-0.501, 4.893, 8.643], [3.603, 4.2, 8.735], [-2.361, 7.36, 8.738], [-1.065, 2.783, 9.451], [-2.729, 5.215, 9.452], [-1.898, 9.34, 9.532], [-4.415, 7.559, 9.534], [1.484, 4.594, 9.534], [-0.241, 6.966, 9.535], [-1.897, 4.0, 10.34], [-0.215, 1.634, 10.419], [-3.578, 6.366, 10.42], [2.293, 3.397, 10.443], [-1.05, 8.164, 10.443], [0.622, 5.781, 10.448], [0.193, 3.701, 11.092], [1.049, 7.86, 11.092], [2.722, 5.491, 11.094], [-1.48, 6.069, 11.095], [-0.629, 10.226, 11.128], [1.87, 1.334, 11.128], [0.62, 5.78, 12.77], [-1.898, 4.0, 12.755], [-1.059, 8.152, 12.776], [-3.574, 6.372, 12.771], [2.299, 3.408, 12.776], [-0.222, 1.628, 12.771], [-1.478, 6.075, 13.434], [1.041, 7.856, 13.434], [-3.157, 8.45, 13.443], [-0.638, 10.232, 13.443], [0.199, 3.703, 13.434], [2.719, 5.484, 13.435], [-0.641, 4.889, 14.444], [1.881, 6.672, 14.444], [-2.317, 7.263, 14.45], [0.202, 9.044, 14.449], [1.038, 2.518, 14.449], [3.557, 4.299, 14.45], [-2.736, 5.186, 15.116], [-0.218, 6.966, 15.116], [-4.416, 7.562, 15.119], [-1.898, 9.342, 15.117], [-1.06, 2.815, 15.117], [1.458, 4.595, 15.117], [-0.639, 4.89, 16.773], [1.879, 6.67, 16.773], [-2.318, 7.264, 16.772], [0.2, 9.044, 16.773], [1.038, 2.518, 16.774], [3.555, 4.299, 16.774], [-2.736, 5.186, 17.44], [-0.22, 6.966, 17.44], [-4.416, 7.563, 17.441], [-1.9, 9.342, 17.441], [-1.057, 2.815, 17.445], [1.456, 4.592, 17.445], [-1.897, 4.0, 18.455], [0.619, 5.78, 18.455], [-3.576, 6.375, 18.447], [-1.06, 8.154, 18.447], [-0.22, 1.628, 18.456], [2.296, 3.408, 18.455], [1.038, 7.856, 19.114], [-1.477, 6.077, 19.12], [-0.64, 10.234, 19.114], [-3.16, 8.453, 19.12], [2.717, 5.485, 19.12], [0.199, 3.704, 19.134]]}, "structure_relaxed_in_r2scan": {"lattice_angstrom": [[5.035, 3.561, 0.0], [-5.035, 7.121, 0.0], [3.354, -2.076, 31.865]], "species": ["V", "V", "V", "V", "V", "V", "B", "B", "B", "B", "B", "B", "B", "B", "B", "B", "B", "B", "V", "V", "V", "V", "V", "V", "C", "C", "C", "C", "C", "C", "C", "C", "C", "C", "C", "C", "C", "C", "C", "C", "C", "C", "C", "C", "C", "C", "C", "C", "C", "C", "C", "C", "C", "C", "C", "C", "C", "C", "C", "C", "C", "C", "C", "C", "C", "C", "C", "C", "C", "C", "C", "C", "C", "C", "C", "C", "C", "C", "C", "C", "C", "C", "C", "C", "C", "C", "C", "C", "C", "C", "C", "C", "C", "C", "C", "C", "C", "C", "C", "C", "C", "C", "C", "C", "C", "C", "C", "C", "C", "C", "C", "C", "C", "C", "C", "C", "C", "C", "C", "C", "C", "C", "C", "C", "C", "C", "C", "C", "C", "C", "C", "C", "C", "C", "C", "C", "C", "C", "C", "C", "C", "C", "C", "C", "C", "C", "C", "C", "C", "C", "C", "C", "C", "C", "C", "C", "C", "C", "C", "C", "C", "C", "C", "C", "C", "C", "C", "C", "V", "V", "V", "V", "V", "V", "B", "B", "B", "B", "B", "B", "B", "B", "B", "B", "B", "B", "V", "V", "V", "V", "V", "V", "V", "V", "V", "V", "V", "V", "B", "B", "B", "B", "B", "B", "B", "B", "B", "B", "B", "B", "V", "V", "V", "V", "V", "V", "V", "V", "V", "V", "V", "V", "B", "B", "B", "B", "B", "B", "B", "B", "B", "B", "B", "B", "V", "V", "V", "V", "V", "V"], "cartesian_positions_angstrom": [[3.158, 4.896, -11.128], [0.619, 3.107, -11.129], [-2.738, 7.845, -11.096], [1.48, 7.279, -11.096], [-0.198, 9.647, -11.086], [-1.061, 5.477, -11.086], [-0.629, 7.562, -10.448], [2.736, 2.818, -10.446], [1.04, 5.186, -10.445], [0.214, 1.03, -10.417], [-1.472, 3.413, -10.416], [-3.147, 5.782, -10.343], [-1.499, 8.732, -9.509], [0.241, 6.392, -9.508], [-0.629, 2.221, -9.526], [1.888, 4.001, -9.531], [-3.983, 6.999, -9.439], [-2.311, 4.565, -9.438], [1.429, 2.028, -8.738], [2.348, 5.975, -8.738], [0.528, 8.493, -8.667], [-1.786, 6.631, -8.666], [-0.16, 4.296, -8.651], [3.937, 3.707, -8.652], [0.006, 2.652, -6.973], [3.765, 5.344, -6.971], [2.569, 2.601, -6.927], [1.207, 5.399, -6.926], [-0.032, 9.718, -6.919], [-1.229, 5.407, -6.917], [-3.765, 5.369, -6.838], [-0.021, 6.23, -6.796], [-1.238, 8.893, -6.799], [-2.533, 6.191, -6.839], [1.281, 1.79, -6.841], [2.494, 6.212, -6.841], [2.52, 3.573, -5.716], [1.245, 4.435, -5.709], [0.003, 3.551, -5.703], [3.769, 4.446, -5.699], [-1.25, 4.434, -5.684], [-0.006, 0.013, -5.69], [-2.514, 3.572, -5.673], [-3.775, 7.992, -5.672], [1.258, 8.01, -5.642], [-0.001, 7.153, -5.635], [-1.256, 7.982, -5.631], [-2.509, 7.118, -5.648], [-0.001, 2.669, -4.415], [-1.259, 1.78, -4.419], [1.263, 5.336, -4.416], [2.508, 2.678, -4.419], [-1.261, 5.341, -4.411], [0.003, 6.218, -4.395], [1.252, 1.778, -4.405], [-0.002, 9.796, -4.412], [2.522, 6.23, -4.403], [-1.265, 8.918, -4.392], [-2.523, 6.232, -4.393], [-3.775, 5.345, -4.392], [-2.518, 7.121, -3.147], [1.259, 8.011, -3.147], [2.518, 3.561, -3.147], [-3.777, 8.011, -3.147], [0.0, 3.561, -3.147], [3.777, 4.451, -3.147], [0.0, 7.121, -3.147], [-1.259, 4.451, -3.147], [0.0, 0.0, -3.147], [-1.259, 8.011, -3.147], [-2.518, 3.561, -3.147], [1.259, 4.451, -3.147], [-1.259, 8.902, -1.888], [-2.518, 6.231, -1.888], [3.777, 5.341, -1.888], [2.518, 2.67, -1.888], [1.259, 5.341, -1.888], [0.0, 2.67, -1.888], [-3.777, 5.341, -1.888], [0.0, 6.231, -1.888], [1.259, 1.78, -1.888], [0.0, 9.792, -1.888], [-1.259, 5.341, -1.888], [2.518, 6.231, -1.888], [0.0, 0.0, -0.629], [-1.259, 8.011, -0.629], [0.0, 3.561, -0.629], [3.777, 4.451, -0.629], [-2.518, 3.561, -0.629], [1.259, 4.451, -0.629], [-2.518, 7.121, -0.629], [1.259, 8.011, -0.629], [2.518, 3.561, -0.629], [1.259, 0.89, -0.629], [0.0, 7.121, -0.629], [-1.259, 4.451, -0.629], [1.259, 1.78, 0.629], [0.0, 9.792, 0.629], [1.259, 5.341, 0.629], [0.0, 2.67, 0.629], [-1.259, 5.341, 0.629], [2.518, 6.231, 0.629], [-1.259, 8.902, 0.629], [-2.518, 6.231, 0.629], [-1.259, 1.78, 0.629], [2.518, 2.67, 0.629], [-3.777, 5.341, 0.629], [0.0, 6.231, 0.629], [2.518, 3.561, 1.888], [1.259, 0.89, 1.888], [-2.518, 3.561, 1.888], [1.259, 4.451, 1.888], [0.0, 7.121, 1.888], [-1.259, 4.451, 1.888], [0.0, 0.0, 1.888], [-1.259, 8.011, 1.888], [0.0, 3.561, 1.888], [3.777, 4.451, 1.888], [-2.518, 7.121, 1.888], [1.259, 8.011, 1.888], [-1.259, 1.78, 3.147], [2.518, 2.67, 3.147], [-1.259, 5.341, 3.147], [2.518, 6.231, 3.147], [-3.777, 5.341, 3.147], [0.0, 6.231, 3.147], [1.259, 1.78, 3.147], [0.0, 9.792, 3.147], [1.259, 5.341, 3.147], [0.0, 2.67, 3.147], [-1.259, 8.902, 3.147], [-2.518, 6.231, 3.147], [-2.512, 3.565, 4.389], [-1.263, 4.451, 4.392], [0.003, 7.138, 4.394], [-2.518, 7.128, 4.4], [1.264, 8.018, 4.414], [1.259, 4.436, 4.395], [3.775, 4.449, 4.402], [-0.004, 3.558, 4.411], [-3.776, 8.012, 4.417], [-1.257, 8.02, 4.418], [-0.0, 0.007, 4.412], [2.518, 3.553, 4.419], [-0.006, 6.198, 5.631], [-1.262, 5.337, 5.646], [1.251, 5.373, 5.634], [2.508, 6.233, 5.639], [-2.521, 6.22, 5.667], [-1.266, 1.793, 5.67], [-3.787, 5.362, 5.687], [-0.002, 2.653, 5.685], [-0.012, 9.796, 5.694], [1.258, 1.779, 5.701], [-1.254, 8.914, 5.715], [2.506, 2.653, 5.713], [3.754, 4.435, 6.839], [-2.498, 7.134, 6.84], [0.019, 7.116, 6.793], [-1.273, 4.412, 6.838], [-2.507, 3.594, 6.836], [1.239, 4.454, 6.796], [1.226, 7.94, 6.915], [0.032, 3.629, 6.916], [2.467, 3.622, 6.925], [-1.21, 7.944, 6.926], [5.026, 3.568, 6.969], [-3.77, 8.0, 6.97], [0.158, 9.049, 8.65], [1.097, 2.517, 8.65], [1.784, 6.713, 8.664], [-0.53, 4.851, 8.665], [3.605, 4.195, 8.736], [-2.35, 7.37, 8.737], [-1.055, 2.785, 9.437], [-2.726, 5.219, 9.437], [-1.89, 9.343, 9.529], [-4.408, 7.563, 9.524], [1.497, 4.612, 9.507], [-0.243, 6.952, 9.506], [-1.891, 4.002, 10.341], [-0.216, 1.633, 10.415], [-3.565, 6.371, 10.415], [2.297, 3.406, 10.444], [-1.042, 8.159, 10.444], [0.627, 5.782, 10.446], [0.196, 3.697, 11.084], [1.058, 7.867, 11.084], [2.736, 5.499, 11.094], [-1.482, 6.065, 11.094], [-0.621, 10.238, 11.127], [1.876, 1.327, 11.127], [0.627, 5.782, 12.776], [-1.891, 4.001, 12.758], [-1.049, 8.155, 12.778], [-3.568, 6.376, 12.773], [2.303, 3.41, 12.778], [-0.214, 1.628, 12.774], [-1.472, 6.078, 13.429], [1.049, 7.859, 13.425], [-3.15, 8.452, 13.436], [-0.633, 10.234, 13.437], [0.206, 3.706, 13.425], [2.725, 5.487, 13.43], [-0.634, 4.89, 14.437], [1.888, 6.674, 14.438], [-2.31, 7.265, 14.444], [0.209, 9.045, 14.442], [1.045, 2.52, 14.442], [3.564, 4.3, 14.446], [-2.729, 5.188, 15.101], [-0.211, 6.968, 15.098], [-4.409, 7.563, 15.102], [-1.892, 9.343, 15.101], [-1.052, 2.816, 15.102], [1.465, 4.597, 15.099], [-0.632, 4.892, 16.762], [1.887, 6.671, 16.764], [-2.31, 7.266, 16.761], [0.208, 9.046, 16.762], [1.045, 2.52, 16.763], [3.562, 4.3, 16.766], [-2.729, 5.188, 17.421], [-0.212, 6.968, 17.418], [-4.409, 7.564, 17.419], [-1.893, 9.344, 17.422], [-1.05, 2.818, 17.426], [1.464, 4.594, 17.425], [-1.889, 4.002, 18.439], [0.626, 5.781, 18.434], [-3.57, 6.376, 18.427], [-1.051, 8.156, 18.426], [-0.212, 1.63, 18.435], [2.303, 3.409, 18.439], [1.048, 7.858, 19.086], [-1.47, 6.079, 19.09], [-0.634, 10.234, 19.086], [-3.151, 8.453, 19.09], [2.724, 5.486, 19.087], [0.207, 3.706, 19.105]]}}, {"contact_face": "(111)", "contact_strains_percent": [5.7, -3.2], "area_angstrom2": 35.9, "formula": "C104B24V24", "electron_barrier_eV": 4.1, "hole_barrier_eV": 1.2, "interface_energy_J_per_m2": 4.14, "k_mesh": [6, 4, 1], "largest_force_eV_per_angstrom": 0.213, "relaxation_settled": true, "thickest_mixed_layer_angstrom": 0.0, "contact_atoms": 48, "contact_atoms_over_3.6_angstrom_from_the_semiconductors": 28, "structure_from_the_learned_potential": {"lattice_angstrom": [[5.035, 0.0, 0.0], [0.0, 7.121, 0.0], [0.131, 1.311, 28.948]], "species": ["B", "B", "V", "V", "V", "V", "B", "B", "B", "B", "V", "V", "V", "V", "B", "B", "C", "C", "C", "C", "C", "C", "C", "C", "C", "C", "C", "C", "C", "C", "C", "C", "C", "C", "C", "C", "C", "C", "C", "C", "C", "C", "C", "C", "C", "C", "C", "C", "C", "C", "C", "C", "C", "C", "C", "C", "C", "C", "C", "C", "C", "C", "C", "C", "C", "C", "C", "C", "C", "C", "C", "C", "C", "C", "C", "C", "C", "C", "C", "C", "C", "C", "C", "C", "C", "C", "C", "C", "C", "C", "C", "C", "C", "C", "C", "C", "C", "C", "C", "C", "C", "C", "C", "C", "C", "C", "C", "C", "C", "C", "C", "C", "C", "C", "C", "C", "C", "C", "C", "C", "B", "B", "V", "V", "V", "V", "B", "B", "B", "B", "V", "V", "V", "V", "B", "B", "B", "B", "V", "V", "V", "V", "B", "B", "B", "B", "V", "V", "V", "V", "B", "B"], "cartesian_positions_angstrom": [[1.408, 0.032, -12.405], [3.926, 3.593, -12.404], [3.171, 5.795, -12.255], [0.653, 2.235, -12.254], [3.094, 1.504, -11.799], [0.576, 5.064, -11.799], [4.851, 0.11, -11.666], [2.334, 3.67, -11.665], [2.283, 5.021, -10.52], [4.801, 1.461, -10.521], [1.456, 0.102, -10.099], [3.975, 3.664, -10.098], [3.93, 6.409, -9.777], [1.412, 2.848, -9.773], [3.373, 1.537, -9.613], [0.855, 5.098, -9.614], [3.733, 0.872, -8.183], [1.215, 4.432, -8.188], [2.539, 3.613, -8.163], [0.016, 0.046, -8.166], [3.788, 4.451, -8.164], [1.27, 0.876, -8.16], [2.508, 7.111, -8.146], [5.02, 3.555, -8.138], [2.527, 2.675, -6.935], [3.768, 1.782, -6.927], [0.004, 6.232, -6.937], [1.266, 1.794, -6.938], [3.788, 5.356, -6.937], [5.021, 2.648, -6.934], [2.511, 6.2, -6.945], [1.247, 5.339, -6.926], [3.764, 0.891, -5.672], [2.519, 3.559, -5.67], [3.777, 4.447, -5.675], [1.256, 4.44, -5.662], [5.032, 3.551, -5.669], [2.511, -0.008, -5.679], [5.031, 0.005, -5.673], [1.26, 0.89, -5.669], [3.773, 1.776, -4.405], [3.778, 5.344, -4.411], [2.516, 2.672, -4.407], [2.516, 6.231, -4.416], [5.036, 2.668, -4.409], [5.035, 6.235, -4.405], [1.255, 5.349, -4.414], [1.262, 1.776, -4.412], [0.0, 0.0, -3.147], [3.777, 4.451, -3.147], [0.0, 3.561, -3.147], [3.777, 0.89, -3.147], [2.518, 0.0, -3.147], [1.259, 4.451, -3.147], [2.518, 3.561, -3.147], [1.259, 0.89, -3.147], [1.259, 1.78, -1.888], [0.0, 6.231, -1.888], [1.259, 5.341, -1.888], [0.0, 2.67, -1.888], [3.777, 1.78, -1.888], [2.518, 6.231, -1.888], [3.777, 5.341, -1.888], [2.518, 2.67, -1.888], [2.518, 3.561, -0.629], [1.259, 0.89, -0.629], [2.518, 0.0, -0.629], [1.259, 4.451, -0.629], [0.0, 3.561, -0.629], [3.777, 0.89, -0.629], [0.0, 0.0, -0.629], [3.777, 4.451, -0.629], [3.777, 5.341, 0.629], [2.518, 2.67, 0.629], [3.777, 1.78, 0.629], [2.518, 6.231, 0.629], [1.259, 5.341, 0.629], [0.0, 2.67, 0.629], [1.259, 1.78, 0.629], [0.0, 6.231, 0.629], [0.0, 0.0, 1.888], [3.777, 4.451, 1.888], [0.0, 3.561, 1.888], [3.777, 0.89, 1.888], [2.518, 0.0, 1.888], [1.259, 4.451, 1.888], [2.518, 3.561, 1.888], [1.259, 0.89, 1.888], [1.259, 1.78, 3.147], [0.0, 6.231, 3.147], [1.259, 5.341, 3.147], [0.0, 2.67, 3.147], [3.777, 1.78, 3.147], [2.518, 6.231, 3.147], [3.777, 5.341, 3.147], [2.518, 2.67, 3.147], [2.517, 3.562, 4.42], [1.254, 4.441, 4.406], [1.264, 0.885, 4.397], [-0.008, 3.559, 4.406], [3.778, 0.884, 4.405], [3.771, 4.452, 4.404], [0.006, 7.127, 4.411], [2.519, 7.114, 4.406], [2.524, 2.657, 5.665], [3.79, 5.356, 5.672], [1.267, 1.795, 5.666], [0.008, 6.221, 5.657], [5.024, 2.65, 5.68], [3.764, 1.772, 5.671], [2.506, 6.206, 5.68], [1.248, 5.326, 5.671], [1.273, 0.885, 6.872], [3.784, 4.444, 6.872], [2.51, 7.119, 6.905], [1.23, 4.39, 6.898], [5.016, 3.555, 6.906], [3.756, 0.836, 6.899], [2.553, 3.571, 6.919], [0.04, 0.012, 6.916], [0.393, 6.464, 8.347], [2.912, 2.902, 8.348], [2.356, 5.156, 8.509], [4.876, 1.596, 8.51], [2.314, 0.778, 8.834], [4.83, 4.338, 8.834], [4.003, 6.538, 9.258], [1.485, 2.978, 9.258], [3.953, 0.77, 10.403], [1.435, 4.331, 10.403], [0.676, 6.496, 10.538], [3.194, 2.935, 10.538], [3.116, 5.764, 10.991], [0.598, 2.204, 10.992], [2.362, 0.846, 11.142], [4.879, 4.406, 11.142], [4.825, 5.699, 12.432], [2.307, 2.138, 12.432], [1.545, 4.319, 12.613], [4.063, 0.758, 12.613], [1.479, 0.047, 13.029], [3.997, 3.608, 13.029], [3.238, 5.79, 13.202], [0.72, 2.23, 13.202], [3.179, 7.08, 14.484], [0.662, 3.52, 14.484], [4.939, 5.702, 14.656], [2.422, 2.142, 14.656], [4.873, 1.431, 15.073], [2.355, 4.992, 15.074], [1.592, 0.05, 15.254], [4.11, 3.611, 15.254]]}, "structure_relaxed_in_r2scan": {"lattice_angstrom": [[5.035, 0.0, 0.0], [0.0, 7.121, 0.0], [0.154, 1.329, 28.937]], "species": ["B", "B", "V", "V", "V", "V", "B", "B", "B", "B", "V", "V", "V", "V", "B", "B", "C", "C", "C", "C", "C", "C", "C", "C", "C", "C", "C", "C", "C", "C", "C", "C", "C", "C", "C", "C", "C", "C", "C", "C", "C", "C", "C", "C", "C", "C", "C", "C", "C", "C", "C", "C", "C", "C", "C", "C", "C", "C", "C", "C", "C", "C", "C", "C", "C", "C", "C", "C", "C", "C", "C", "C", "C", "C", "C", "C", "C", "C", "C", "C", "C", "C", "C", "C", "C", "C", "C", "C", "C", "C", "C", "C", "C", "C", "C", "C", "C", "C", "C", "C", "C", "C", "C", "C", "C", "C", "C", "C", "C", "C", "C", "C", "C", "C", "C", "C", "C", "C", "C", "C", "B", "B", "V", "V", "V", "V", "B", "B", "B", "B", "V", "V", "V", "V", "B", "B", "B", "B", "V", "V", "V", "V", "B", "B", "B", "B", "V", "V", "V", "V", "B", "B"], "cartesian_positions_angstrom": [[1.408, 0.023, -12.401], [3.926, 3.583, -12.401], [3.17, 5.784, -12.246], [0.652, 2.224, -12.246], [3.095, 1.493, -11.809], [0.577, 5.054, -11.809], [4.851, 0.1, -11.665], [2.333, 3.661, -11.664], [2.286, 5.009, -10.511], [4.804, 1.449, -10.511], [1.458, 0.083, -10.083], [3.976, 3.644, -10.083], [3.948, 6.407, -9.792], [1.431, 2.847, -9.79], [3.36, 1.534, -9.615], [0.842, 5.095, -9.615], [3.733, 0.872, -8.173], [1.217, 4.435, -8.172], [2.531, 3.615, -8.152], [0.012, 0.048, -8.152], [3.792, 4.447, -8.155], [1.274, 0.88, -8.152], [2.511, 7.12, -8.123], [5.029, 3.566, -8.122], [2.524, 2.68, -6.937], [3.772, 1.787, -6.917], [0.005, 6.238, -6.934], [1.266, 1.8, -6.93], [3.783, 5.36, -6.929], [5.027, 2.651, -6.93], [2.51, 6.209, -6.93], [1.255, 5.35, -6.916], [3.772, 0.885, -5.669], [2.522, 3.561, -5.66], [3.78, 4.448, -5.667], [1.255, 4.442, -5.668], [5.031, 3.552, -5.656], [2.517, -0.01, -5.658], [5.037, 0.004, -5.66], [1.265, 0.887, -5.668], [3.775, 1.775, -4.406], [3.779, 5.341, -4.408], [2.519, 2.666, -4.403], [2.518, 6.225, -4.402], [5.034, 2.663, -4.402], [5.036, 6.23, -4.404], [1.257, 5.34, -4.407], [1.26, 1.779, -4.407], [0.0, 0.0, -3.147], [3.777, 4.451, -3.147], [0.0, 3.561, -3.147], [3.777, 0.89, -3.147], [2.518, 0.0, -3.147], [1.259, 4.451, -3.147], [2.518, 3.561, -3.147], [1.259, 0.89, -3.147], [1.259, 1.78, -1.888], [0.0, 6.231, -1.888], [1.259, 5.341, -1.888], [0.0, 2.67, -1.888], [3.777, 1.78, -1.888], [2.518, 6.231, -1.888], [3.777, 5.341, -1.888], [2.518, 2.67, -1.888], [2.518, 3.561, -0.629], [1.259, 0.89, -0.629], [2.518, 0.0, -0.629], [1.259, 4.451, -0.629], [0.0, 3.561, -0.629], [3.777, 0.89, -0.629], [0.0, 0.0, -0.629], [3.777, 4.451, -0.629], [3.777, 5.341, 0.629], [2.518, 2.67, 0.629], [3.777, 1.78, 0.629], [2.518, 6.231, 0.629], [1.259, 5.341, 0.629], [0.0, 2.67, 0.629], [1.259, 1.78, 0.629], [0.0, 6.231, 0.629], [0.0, 0.0, 1.888], [3.777, 4.451, 1.888], [0.0, 3.561, 1.888], [3.777, 0.89, 1.888], [2.518, 0.0, 1.888], [1.259, 4.451, 1.888], [2.518, 3.561, 1.888], [1.259, 0.89, 1.888], [1.259, 1.78, 3.147], [0.0, 6.231, 3.147], [1.259, 5.341, 3.147], [0.0, 2.67, 3.147], [3.777, 1.78, 3.147], [2.518, 6.231, 3.147], [3.777, 5.341, 3.147], [2.518, 2.67, 3.147], [2.522, 3.562, 4.411], [1.258, 4.446, 4.407], [1.26, 0.893, 4.402], [-0.005, 3.562, 4.41], [3.771, 0.885, 4.406], [3.776, 4.456, 4.402], [0.001, 7.123, 4.41], [2.513, 7.119, 4.408], [2.523, 2.66, 5.66], [3.782, 5.364, 5.672], [1.265, 1.804, 5.67], [0.003, 6.224, 5.661], [5.028, 2.652, 5.676], [3.772, 1.773, 5.677], [2.509, 6.216, 5.674], [1.254, 5.336, 5.679], [1.266, 0.895, 6.865], [3.777, 4.449, 6.864], [2.503, 7.133, 6.897], [1.241, 4.401, 6.895], [5.015, 3.569, 6.899], [3.764, 0.845, 6.896], [2.555, 3.576, 6.916], [0.043, 0.021, 6.915], [0.414, 6.48, 8.358], [2.932, 2.919, 8.359], [2.343, 5.166, 8.533], [4.862, 1.606, 8.535], [2.316, 0.81, 8.826], [4.832, 4.37, 8.826], [4.005, 6.565, 9.254], [1.488, 3.004, 9.254], [3.959, 0.792, 10.408], [1.441, 4.352, 10.408], [0.679, 6.52, 10.552], [3.197, 2.96, 10.553], [3.122, 5.79, 10.989], [0.605, 2.229, 10.99], [2.367, 0.87, 11.144], [4.884, 4.43, 11.144], [4.832, 5.713, 12.436], [2.314, 2.152, 12.436], [1.561, 4.328, 12.607], [4.079, 0.767, 12.607], [1.481, 0.068, 13.026], [3.999, 3.628, 13.026], [3.25, 5.81, 13.203], [0.733, 2.25, 13.203], [3.196, 7.093, 14.478], [0.678, 3.532, 14.478], [4.965, 5.714, 14.655], [2.448, 2.154, 14.655], [4.885, 1.454, 15.074], [2.368, 5.015, 15.074], [1.614, 0.07, 15.245], [4.132, 3.63, 15.245]]}}, {"contact_face": "(110)", "contact_strains_percent": [-1.7, -3.9], "area_angstrom2": 35.9, "formula": "C108B24V30", "electron_barrier_eV": 4.52, "hole_barrier_eV": 0.78, "interface_energy_J_per_m2": 4.28, "rough_electron_barriers_at_the_semiconductors_upper_and_lower_faces_from_the_field_in_its_middle_eV": [4.92, 4.11], "k_mesh": [6, 4, 1], "largest_force_eV_per_angstrom": 0.222, "relaxation_settled": true, "thickest_mixed_layer_angstrom": 0.0, "contact_atoms": 54, "contact_atoms_over_3.6_angstrom_from_the_semiconductors": 30, "structure_from_the_learned_potential": {"lattice_angstrom": [[5.035, 0.0, 0.0], [0.0, 7.121, 0.0], [-1.504, -3.157, 30.881]], "species": ["V", "V", "V", "B", "B", "B", "B", "B", "B", "V", "V", "V", "V", "V", "V", "C", "C", "C", "C", "C", "C", "C", "C", "C", "C", "C", "C", "C", "C", "C", "C", "C", "C", "C", "C", "C", "C", "C", "C", "C", "C", "C", "C", "C", "C", "C", "C", "C", "C", "C", "C", "C", "C", "C", "C", "C", "C", "C", "C", "C", "C", "C", "C", "C", "C", "C", "C", "C", "C", "C", "C", "C", "C", "C", "C", "C", "C", "C", "C", "C", "C", "C", "C", "C", "C", "C", "C", "C", "C", "C", "C", "C", "C", "C", "C", "C", "C", "C", "C", "C", "C", "C", "C", "C", "C", "C", "C", "C", "C", "C", "C", "C", "C", "C", "C", "C", "C", "C", "C", "C", "C", "C", "C", "V", "V", "V", "V", "V", "V", "B", "B", "B", "B", "B", "B", "V", "V", "V", "V", "V", "V", "B", "B", "B", "B", "B", "B", "V", "V", "V", "V", "V", "V", "B", "B", "B", "B", "B", "B", "V", "V", "V"], "cartesian_positions_angstrom": [[0.867, 1.829, -13.76], [4.215, 4.211, -13.753], [2.545, 6.57, -13.731], [4.237, 0.645, -12.893], [2.551, 3.035, -12.896], [0.874, 5.397, -12.867], [0.938, 3.682, -12.62], [2.611, 1.268, -12.565], [4.284, 6.023, -12.549], [4.215, 2.437, -11.591], [0.926, 0.064, -11.572], [2.538, 4.826, -11.337], [1.567, 2.398, -11.099], [5.022, 4.713, -10.996], [3.515, 0.077, -10.948], [5.023, 6.252, -9.475], [0.025, 2.651, -9.463], [3.789, 1.797, -9.459], [3.748, 5.377, -9.447], [1.251, 5.368, -9.437], [2.484, 6.206, -9.435], [2.541, 2.637, -9.346], [1.279, 1.803, -9.311], [3.778, 0.875, -8.197], [-0.005, 3.583, -8.207], [1.251, 4.453, -8.19], [-0.003, 7.124, -8.197], [3.77, 4.461, -8.19], [2.508, 7.121, -8.179], [2.518, 3.588, -8.176], [1.255, 0.869, -8.169], [3.763, 1.789, -6.931], [-0.013, 2.675, -6.937], [1.247, 5.345, -6.928], [3.77, 5.335, -6.916], [2.512, 6.231, -6.915], [-0.014, 6.231, -6.924], [2.5, 2.675, -6.917], [1.243, 1.775, -6.912], [1.255, 4.45, -5.667], [-0.004, 3.559, -5.662], [3.772, 4.443, -5.655], [3.772, 0.892, -5.665], [-0.005, 0.002, -5.661], [2.512, 7.128, -5.658], [2.514, 3.554, -5.651], [1.252, 0.892, -5.657], [3.772, 5.339, -4.402], [0.001, 2.668, -4.404], [3.775, 1.783, -4.402], [1.254, 5.339, -4.404], [-0.006, 6.229, -4.403], [1.255, 1.774, -4.401], [2.512, 2.664, -4.395], [2.514, 6.231, -4.405], [0.0, 0.0, -3.147], [3.777, 4.451, -3.147], [0.0, 3.561, -3.147], [3.777, 0.89, -3.147], [2.518, 0.0, -3.147], [1.259, 4.451, -3.147], [2.518, 3.561, -3.147], [1.259, 0.89, -3.147], [1.259, 1.78, -1.888], [0.0, 6.231, -1.888], [1.259, 5.341, -1.888], [0.0, 2.67, -1.888], [3.777, 1.78, -1.888], [2.518, 6.231, -1.888], [3.777, 5.341, -1.888], [2.518, 2.67, -1.888], [2.518, 3.561, -0.629], [1.259, 0.89, -0.629], [2.518, 0.0, -0.629], [1.259, 4.451, -0.629], [0.0, 3.561, -0.629], [3.777, 0.89, -0.629], [0.0, 0.0, -0.629], [3.777, 4.451, -0.629], [3.777, 5.341, 0.629], [2.518, 2.67, 0.629], [3.777, 1.78, 0.629], [2.518, 6.231, 0.629], [1.259, 5.341, 0.629], [0.0, 2.67, 0.629], [1.259, 1.78, 0.629], [0.0, 6.231, 0.629], [0.0, 0.0, 1.888], [3.777, 4.451, 1.888], [0.0, 3.561, 1.888], [3.777, 0.89, 1.888], [2.518, 0.0, 1.888], [1.259, 4.451, 1.888], [2.518, 3.561, 1.888], [1.259, 0.89, 1.888], [1.259, 1.78, 3.147], [0.0, 6.231, 3.147], [1.259, 5.341, 3.147], [0.0, 2.67, 3.147], [3.777, 1.78, 3.147], [2.518, 6.231, 3.147], [3.777, 5.341, 3.147], [2.518, 2.67, 3.147], [3.778, 0.89, 4.363], [5.032, 0.013, 4.356], [1.261, 0.886, 4.394], [2.526, 0.007, 4.402], [2.516, 3.572, 4.44], [0.005, 3.568, 4.448], [1.25, 4.442, 4.448], [3.776, 4.44, 4.437], [1.248, 1.784, 5.593], [3.785, 1.754, 5.587], [5.014, 6.26, 5.586], [2.523, 6.216, 5.595], [0.005, 2.632, 5.679], [1.242, 5.416, 5.681], [2.52, 2.591, 5.68], [3.764, 5.36, 5.684], [4.856, 7.049, 6.832], [3.95, 0.977, 6.84], [1.152, 5.004, 7.126], [2.605, 3.004, 7.126], [4.388, 4.01, 7.592], [0.922, 1.672, 7.609], [2.839, 6.348, 7.622], [1.855, 3.996, 8.586], [3.445, 1.682, 8.587], [0.257, 6.305, 8.591], [0.144, 2.81, 9.324], [1.844, 0.43, 9.331], [3.552, 5.167, 9.334], [0.241, 1.084, 9.688], [3.629, 3.478, 9.74], [1.982, 5.846, 9.744], [3.606, 7.011, 10.58], [0.249, 4.63, 10.584], [1.898, 2.261, 10.586], [1.038, 6.983, 11.385], [2.717, 4.603, 11.399], [4.389, 2.227, 11.39], [4.382, 5.782, 12.242], [1.022, 3.407, 12.245], [2.701, 1.035, 12.24], [4.459, 4.056, 12.599], [1.099, 1.682, 12.598], [2.782, 6.432, 12.597], [2.765, 2.861, 13.449], [4.445, 0.488, 13.446], [1.089, 5.235, 13.447], [1.876, 0.452, 14.261], [3.555, 5.198, 14.267], [0.196, 2.825, 14.262], [0.185, 6.376, 15.114], [1.864, 4.001, 15.123], [3.539, 1.63, 15.117], [0.268, 4.649, 15.466], [1.944, 2.282, 15.468], [3.62, 7.028, 15.462], [3.615, 3.454, 16.332], [0.252, 1.092, 16.3], [1.931, 5.831, 16.322]]}, "structure_relaxed_in_r2scan": {"lattice_angstrom": [[5.035, 0.0, 0.0], [0.0, 7.121, 0.0], [-1.533, -3.178, 30.924]], "species": ["V", "V", "V", "B", "B", "B", "B", "B", "B", "V", "V", "V", "V", "V", "V", "C", "C", "C", "C", "C", "C", "C", "C", "C", "C", "C", "C", "C", "C", "C", "C", "C", "C", "C", "C", "C", "C", "C", "C", "C", "C", "C", "C", "C", "C", "C", "C", "C", "C", "C", "C", "C", "C", "C", "C", "C", "C", "C", "C", "C", "C", "C", "C", "C", "C", "C", "C", "C", "C", "C", "C", "C", "C", "C", "C", "C", "C", "C", "C", "C", "C", "C", "C", "C", "C", "C", "C", "C", "C", "C", "C", "C", "C", "C", "C", "C", "C", "C", "C", "C", "C", "C", "C", "C", "C", "C", "C", "C", "C", "C", "C", "C", "C", "C", "C", "C", "C", "C", "C", "C", "C", "C", "C", "V", "V", "V", "V", "V", "V", "B", "B", "B", "B", "B", "B", "V", "V", "V", "V", "V", "V", "B", "B", "B", "B", "B", "B", "V", "V", "V", "V", "V", "V", "B", "B", "B", "B", "B", "B", "V", "V", "V"], "cartesian_positions_angstrom": [[0.902, 1.847, -13.771], [4.252, 4.223, -13.761], [2.583, 6.585, -13.727], [4.283, 0.655, -12.898], [2.588, 3.047, -12.896], [0.904, 5.414, -12.861], [0.968, 3.701, -12.617], [2.652, 1.286, -12.575], [4.32, 6.033, -12.548], [4.293, 2.456, -11.653], [0.956, 0.079, -11.495], [2.573, 4.83, -11.343], [1.615, 2.428, -11.101], [5.054, 4.729, -10.979], [3.508, 0.099, -10.968], [5.028, 6.244, -9.473], [0.018, 2.649, -9.472], [3.774, 1.818, -9.479], [3.751, 5.355, -9.438], [1.265, 5.349, -9.427], [2.491, 6.208, -9.44], [2.536, 2.653, -9.342], [1.267, 1.778, -9.331], [3.776, 0.879, -8.212], [0.001, 3.573, -8.215], [1.257, 4.45, -8.189], [-0.005, 7.123, -8.195], [3.776, 4.45, -8.188], [2.516, 7.118, -8.186], [2.519, 3.577, -8.173], [1.256, 0.865, -8.172], [3.777, 1.782, -6.942], [-0.002, 2.672, -6.935], [1.255, 5.336, -6.922], [3.777, 5.34, -6.924], [2.515, 6.225, -6.922], [-0.002, 6.224, -6.934], [2.517, 2.67, -6.915], [1.254, 1.778, -6.914], [1.258, 4.447, -5.662], [-0.003, 3.562, -5.666], [3.776, 4.452, -5.663], [3.776, 0.892, -5.673], [-0.002, 0.002, -5.675], [2.518, 7.12, -5.664], [2.52, 3.559, -5.662], [1.259, 0.889, -5.664], [3.778, 5.342, -4.405], [0.001, 2.668, -4.407], [3.775, 1.781, -4.408], [1.257, 5.34, -4.404], [0.0, 6.234, -4.411], [1.261, 1.778, -4.406], [2.517, 2.673, -4.404], [2.517, 6.23, -4.406], [0.0, 0.0, -3.147], [3.777, 4.451, -3.147], [0.0, 3.561, -3.147], [3.777, 0.89, -3.147], [2.518, 0.0, -3.147], [1.259, 4.451, -3.147], [2.518, 3.561, -3.147], [1.259, 0.89, -3.147], [1.259, 1.78, -1.888], [0.0, 6.231, -1.888], [1.259, 5.341, -1.888], [0.0, 2.67, -1.888], [3.777, 1.78, -1.888], [2.518, 6.231, -1.888], [3.777, 5.341, -1.888], [2.518, 2.67, -1.888], [2.518, 3.561, -0.629], [1.259, 0.89, -0.629], [2.518, 0.0, -0.629], [1.259, 4.451, -0.629], [0.0, 3.561, -0.629], [3.777, 0.89, -0.629], [0.0, 0.0, -0.629], [3.777, 4.451, -0.629], [3.777, 5.341, 0.629], [2.518, 2.67, 0.629], [3.777, 1.78, 0.629], [2.518, 6.231, 0.629], [1.259, 5.341, 0.629], [0.0, 2.67, 0.629], [1.259, 1.78, 0.629], [0.0, 6.231, 0.629], [0.0, 0.0, 1.888], [3.777, 4.451, 1.888], [0.0, 3.561, 1.888], [3.777, 0.89, 1.888], [2.518, 0.0, 1.888], [1.259, 4.451, 1.888], [2.518, 3.561, 1.888], [1.259, 0.89, 1.888], [1.259, 1.78, 3.147], [0.0, 6.231, 3.147], [1.259, 5.341, 3.147], [0.0, 2.67, 3.147], [3.777, 1.78, 3.147], [2.518, 6.231, 3.147], [3.777, 5.341, 3.147], [2.518, 2.67, 3.147], [3.779, 0.882, 4.359], [5.033, 0.006, 4.361], [1.253, 0.879, 4.394], [2.523, 0.011, 4.401], [2.521, 3.566, 4.448], [0.006, 3.571, 4.443], [1.258, 4.44, 4.449], [3.775, 4.437, 4.446], [1.251, 1.79, 5.582], [3.786, 1.746, 5.584], [5.033, 6.262, 5.588], [2.528, 6.218, 5.59], [-0.007, 2.639, 5.676], [1.26, 5.419, 5.677], [2.525, 2.586, 5.679], [3.788, 5.37, 5.679], [4.88, 7.056, 6.831], [3.948, 0.962, 6.835], [1.172, 5.011, 7.14], [2.631, 3.012, 7.138], [4.41, 4.008, 7.592], [0.942, 1.69, 7.598], [2.87, 6.331, 7.612], [1.883, 4.004, 8.618], [3.489, 1.685, 8.615], [0.282, 6.324, 8.617], [0.181, 2.812, 9.357], [1.879, 0.437, 9.339], [3.577, 5.179, 9.363], [0.281, 1.092, 9.727], [3.662, 3.488, 9.779], [2.014, 5.858, 9.776], [3.642, 7.02, 10.594], [0.287, 4.642, 10.609], [1.941, 2.268, 10.609], [1.062, 6.987, 11.422], [2.74, 4.604, 11.44], [4.417, 2.233, 11.424], [4.406, 5.784, 12.268], [1.046, 3.409, 12.277], [2.726, 1.037, 12.269], [4.486, 4.061, 12.632], [1.125, 1.686, 12.63], [2.808, 6.436, 12.624], [2.794, 2.864, 13.488], [4.471, 0.488, 13.481], [1.118, 5.239, 13.485], [1.89, 0.45, 14.295], [3.572, 5.198, 14.298], [0.213, 2.825, 14.3], [0.2, 6.372, 15.152], [1.88, 3.998, 15.161], [3.556, 1.626, 15.148], [0.286, 4.647, 15.505], [1.964, 2.285, 15.506], [3.641, 7.031, 15.495], [3.634, 3.449, 16.371], [0.269, 1.087, 16.336], [1.952, 5.829, 16.36]]}}], "notes_on_the_results": {"notes": ["at hole barriers under 0.59 eV the Fermi level is inside r²SCAN's own valence band, whose holes may hold the barrier up", "the search could add or remove atoms at the chemical potentials given, as if from a reservoir, and the interface energy includes what that gained; had the two crystals been their only source, with pure elements left over, the same cells would give 4.67 J/m², or less if those elements reacted in turn"]}, "run_times": ["structure search with the learned potential PET-MAD, 8 runs (112 to 240 atoms): 741 to 1,689 s each on 16 vCPUs (AMD EPYC, Intel Xeon).", "r²SCAN relaxation in our DFT code, 4 runs (152 to 240 atoms): 346 to 544 s each on 16 vCPUs (AMD EPYC, Intel Xeon).", "r²SCAN single point in our DFT code (220 atoms): 1,042 s on 16 vCPUs (AMD EPYC).", "r²SCAN single point in our DFT code, 3 runs (152 to 240 atoms): 88 to 193 s each on 16 vCPUs (AMD EPYC)."]}